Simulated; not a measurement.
{"formula": "Sr2YRh4Sn3", "space_group": "P-4m2", "property": "electric field gradients and quadrupole couplings", "method": {"name": "r²SCAN", "program": "dft", "known_error": "In our tests on 74 crystals, 83 quadrupole couplings of various elements lay typically 10% from the measured ones, and within 25% four times in five, though small ones can be far off."}, "notes": ["The gradients are for atoms at rest. Vzz is the tensor's principal value of largest size. A coupling is the size of eQVzz/h, for the isotope's tabulated quadrupole moment Q (Stone, IAEA, INDC(NDS)-0833, 2021). A site's number counts its element's sites in the structure's order.", "Spin–orbit coupling is left out, which can move the gradients at and beside Sn. In our tests it moved some heavy elements' by next to nothing, and Bi's in Bi₂Se₃ by over half."], "values": {"sites": {"Sr": {"Vzz_1e21_V_per_m2": 1.79, "asymmetry": 0.65, "Vzz_axis": "along c", "isotope": "87Sr", "quadrupole_coupling_size_MHz": 13.2, "highest_NQR_line_MHz": 2.12}, "Y": {"Vzz_1e21_V_per_m2": 9.1, "asymmetry": 0.0}, "Rh1": {"Vzz_1e21_V_per_m2": 0.87, "asymmetry": 0.0}, "Rh2": {"Vzz_1e21_V_per_m2": null}, "Rh3": {"Vzz_1e21_V_per_m2": 13.5, "asymmetry": 0.22}, "Sn1": {"Vzz_1e21_V_per_m2": 0.81, "asymmetry": 0.0}, "Sn2": {"Vzz_1e21_V_per_m2": -6.76, "asymmetry": 0.12}}}, "structure": {"cell": {"a": 4.485, "c": 11.36}, "sites": [["Sr", "2g", 0, 0.5, 0.267], ["Y", "1a", 0, 0, 0], ["Rh", "1c", 0.5, 0.5, 0.5], ["Rh", "1d", 0, 0, 0.5], ["Rh", "2g", 0, 0.5, 0.8575], ["Sn", "1b", 0.5, 0.5, 0], ["Sn", "2g", 0, 0.5, 0.6214]], "relaxed_in": "r²SCAN", "starting_structure": "a calculated one from the Alexandria database"}, "ground_state": {"method": "r²SCAN", "program": "dft", "energy_above_hull_meV_per_atom": 19, "magnetic_order": "none"}, "notes_on_the_results": {"notes": ["In 10²¹ V/m², Vzz comes out as +0.08 (asymmetry 0.00) at Rh2. That isn't given as a value, since it changes much with the k-points.", "At Y, Rh1, Rh3, Sn1 and Sn2, a coarser mesh of k-points may change the gradient by up to a quarter, or by 0.04 × 10²¹ V/m² where it is small."]}, "run_times": {"this_property": ["r²SCAN single point with electric field gradients (10 atoms, 1,620 k-points): 31 s on 16 vCPUs (AMD EPYC).", "r²SCAN single point with electric field gradients (10 atoms, 784 k-points): 52 s on 4 vCPUs (AMD EPYC).", "Together these used 12 vCPU-minutes."]}}